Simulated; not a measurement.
{"formula": "Y2RhSn", "space_group": "P2_1/m", "property": "relaxed structure and formation energy", "method": {"name": "r²SCAN", "program": "dft", "known_error": "On alloys and other crystals with few anions or none in our tests, it missed measured formation enthalpies by 0.05 eV per atom and volumes by 1.5% on average. Its competing phases and elements may have used any of our builds. Put on one zero, their energies agreed within 0.13 meV per atom in nine of ten, but about one magnetic run in fifty ended in another state."}, "notes": ["A learned potential took the relaxation's first steps, and DFT finished it. No distortion of lower symmetry was looked for, except any that an order of spins or orbitals brings, so the crystal may be unstable against one.", "The values with spin–orbit coupling rest on a further run, with no atom moved. All the others leave it out.", "The hull is built from a list of measured and predicted phases of these elements, in the same method. Most of those were relaxed by a learned potential and then loosely by DFT, which in a few left the potential's cell as it was.", "In our tests the cohesive energies of 22 transition metals missed by 0.4 eV per atom on average, and a compound carries its elements' errors in proportion.", "The states at the Fermi level are averaged over about 0.1 eV.", "A label such as Y1 counts that element's sites, in the structure's order.", "The formation energy is relative to hcp Y (ferromagnetic in r²SCAN, unlike the real metal; the moments lower that metal by about 40 meV per Y atom), fcc Rh and grey Sn.", "Our list of phases has no other structure of this formula, so none was compared.", "r²SCAN puts grey tin, the reference for Sn, about 0.1 eV per atom too far below white tin, the metal (against the real difference in Mehl et al., arXiv:2010.07168). So a metal's formation energy can be about 0.1 eV too high for each Sn atom, as our fit to measured intermetallics also finds, with a wide scatter. That changes its energy above the hull only where elemental Sn is a competing phase."], "structure": {"cell": {"a": 6.247, "b": 3.902, "c": 8.704, "beta": 110.13}, "sites": [["Y", "2e", 0.1747, 0.25, 0.3923], ["Y", "2e", 0.7456, 0.25, 0.9555], ["Rh", "2e", 0.1175, 0.25, 0.7959], ["Sn", "2e", 0.6278, 0.25, 0.2952]], "relaxed_in": "r²SCAN", "before_relaxation": {"source": "a calculated one from the Alexandria database", "space_group": "P2_1/m", "cell": {"a": 6.245, "b": 3.956, "c": 8.619, "beta": 109.68}, "sites": [["Y", "2e", 0.1726, 0.25, 0.3939], ["Y", "2e", 0.7452, 0.25, 0.953], ["Rh", "2e", 0.1208, 0.25, 0.7954], ["Sn", "2e", 0.6235, 0.25, 0.296]]}}, "values": {"formation_energy_eV_per_atom": -0.858, "energy_above_hull_meV_per_atom": 40, "cohesive_energy_eV_per_atom": 5.09, "band_gap_eV": 0.0, "states_at_fermi_level_per_eV_per_atom": 0.42, "unenhanced_sommerfeld_coefficient_mJ_per_K2_per_mol_of_atoms": 0.98, "density_g_per_cm3": 6.66, "volume_Å3_per_atom": 24.9, "magnetic_order": "none", "formation_energy_with_spin_orbit_eV_per_atom": -0.857, "band_gap_with_spin_orbit_eV": 0.0, "states_at_fermi_level_with_spin_orbit_per_eV_per_atom": 0.42, "dimensions_of_bonding": 3, "is_polar": false, "nearest_neighbours_Å": {"Y–Rh": 2.79, "Rh–Sn": 2.8}, "neighbours": {"Y1": "2 Rh at 2.79 Å (89° apart) and 4 Sn (2 at 3.22 and 2 at 3.23 Å)", "Y2": "3 Rh (2 at 2.82 and 1 at 3.09 Å), 3 Sn (2 at 3.24 and 1 at 3.28 Å) and 2 Y at 3.58 Å", "Rh": "5 Y (2 at 2.79, 2 at 2.82 and 1 at 3.09 Å) and 2 Sn at 2.80 Å", "Sn": "2 Rh at 2.80 Å (88° apart) and 7 Y at 3.22 to 3.28 Å"}, "shortest_distances_of_other_pairs_Å": {"Rh–Rh": 3.9, "Sn–Sn": 3.9}, "lowest_mixture_of_other_formulas": [{"formula": "Y3RhSn2", "space_group": "Pnma", "share_of_atoms": 0.75, "formation_energy_eV_per_atom": -0.905, "structure_is_from": "Alexandria"}, {"formula": "YRh", "space_group": "Pm-3m", "share_of_atoms": 0.25, "formation_energy_eV_per_atom": -0.874, "structure_is_from": "the Materials Project"}], "energy_above_that_mixture_meV_per_atom": 40}, "notes_on_the_results": {"notes": ["No lower state came from starting with parallel or opposed spins."]}, "run_times": {"relaxation_and_ground_state": ["The learned potential PET-MAD, first guess at the structure, which DFT may not use (8 atoms): 15 s on 4 vCPUs (AMD EPYC).", "r²SCAN single point, 9 runs (8 atoms): from 10 s (168 k-points, light settings) to 33 s (168 k-points, spin-polarised, light settings) on 4 vCPUs (AMD EPYC), summing to 2.6 min.", "r²SCAN single point, 5 runs: from 11 s (8 atoms, 432 k-points) to 25 s (16 atoms, 84 k-points, spin-polarised, light settings) on 16 vCPUs (AMD EPYC), summing to 93 s.", "r²SCAN relaxation (8 atoms, 200 k-points, 6 steps): 14 s on 16 vCPUs (AMD EPYC).", "r²SCAN single point with band energies (8 atoms, 240 k-points, bands at 317 k-points): 13 s on 16 vCPUs (AMD EPYC).", "r²SCAN single point with density of states (8 atoms, 96 k-points, 768-point k-mesh for the density of states): 11 s on 16 vCPUs (AMD EPYC).", "r²SCAN+SOC single point with density of states (8 atoms, 96 k-points, 768-point k-mesh for the density of states): 31 s on 16 vCPUs (AMD EPYC).", "Together these used 55 vCPU-minutes."]}}